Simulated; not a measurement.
{"formula": "C6H5N5", "space_group": "Cc", "property": "band gap under pressure", "method": {"name": "r²SCAN+rVV10, from cells of slightly less and more volume with the shape and atoms relaxed, at 0 K", "program": "dft", "known_error": "In our tests of r²SCAN on nine mostly stiff crystals without moments, the gap's dE/d ln V was on average 1.0 eV from the measured one and its dE/dP 7 meV per GPa, though a soft crystal's error per GPa can be many times that."}, "notes": ["Its molecules, chains or layers are only weakly bound to one another, so the modulus, and any slope per GPa, is rough.", "The remaining notes are on the crystal's structure and ground state.", "In a crystal of molecules, the gap in r²SCAN+rVV10 was typically 35 to 45% narrower than by G₀W₀ in our tests."], "caution": "Some of these results are doubtful; see the notes after them.", "values": {"gap_slope_with_pressure_meV_per_GPa": null, "gap_slope_with_log_volume_eV": null, "least_direct_gap_slope_with_log_volume_eV": null, "hydrostatic_bulk_modulus_GPa": 16.6}, "structure": {"cell": {"a": 6.828, "b": 7.422, "c": 11.841, "beta": 94.32}, "sites": [["C", "4a", 0, 0.0039, 0], ["C", "4a", 0.0497, 0.3672, 0.035], ["C", "4a", 0.106, 0.0633, 0.0988], ["C", "4a", 0.1316, 0.249, 0.1148], ["C", "4a", 0.1852, 0.0692, 0.6796], ["C", "4a", 0.4223, 0.3722, 0.423], ["H", "4a", 0.0627, 0.5122, 0.0447], ["H", "4a", 0.2128, 0.3025, 0.1891], ["H", "4a", 0.3398, 0.4133, 0.3456], ["H", "4a", 0.3897, 0.1068, 0.3776], ["H", "4a", 0.4782, 0.3622, 0.9822], ["N", "4a", 0.1575, 0.2472, 0.6655], ["N", "4a", 0.2553, 0.3232, 0.754], ["N", "4a", 0.297, 0.036, 0.7754], ["N", "4a", 0.3396, 0.1968, 0.8202], ["N", "4a", 0.4478, 0.1953, 0.4417]], "relaxed_in": "r²SCAN+rVV10", "starting_structure": "a measured one from the Crystallography Open Database"}, "ground_state": {"method": "r²SCAN+rVV10", "program": "dft", "energy_above_hull_meV_per_atom": 271, "band_gap_eV": 3.39, "magnetic_order": "none"}, "notes_on_the_results": {"notes": ["With 2% less and more volume (steps of 0.02 in ln V), and the shape and atoms relaxed, the pressure changes by +0.36 and −0.31 GPa, which is a bulk modulus of 16.6 GPa. Each 1% of volume changes a by 0.80%, b by 0.12% and c by 0.10%, and the angles too.", "The r²SCAN+rVV10 gap changes by +1 meV when squeezed and by −18 meV when stretched. Those make no single slope. The squeezed side alone gives a dE/d ln V of −0.05 eV and the stretched side −0.88, and neither counts as a result.", "The least direct gap changes by −6 meV when squeezed and by −7 meV when stretched. Those make no single slope. The squeezed side alone gives a dE/d ln V of 0.31 eV and the stretched side −0.34, and neither counts as a result.", "The remaining notes are on the crystal's structure and ground state.", "Another structure of this formula, a measured one (COD 2233071) in space group P-1, made of separate C₆H₅N₅ molecules whose atoms are bonded differently, lies 10 meV per atom below the crystal."]}, "run_times": {"this_property": ["r²SCAN+rVV10 relaxation in a fixed cell, 9 runs (32 atoms, 144 k-points): from 11 s (1 step) to 35 s (2 steps) on 16 vCPUs, summing to 3.5 min.", "r²SCAN+rVV10 single point with band energies, 3 runs (32 atoms, 30 k-points): from 9 s (bands at 53 k-points) to 10 s (bands at 54 k-points) on 16 vCPUs, summing to 28 s.", "Together these used 63 vCPU-minutes."]}}